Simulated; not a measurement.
{"series": "Al(CH3)3Cl* + Cu* → Al(CH3)2Cl* + Cu(CH3)*, on the clean faces of conductors", "what_changes": "the face", "about": "These values are gathered from the members' own records, and the series may have further members that aren't given here. A pair of members is compared in the methods that have both. The methods disagree on it if two put it in opposite orders, each by more than any stated margin, and it's otherwise too close to tell if one is within that margin. Signs are counted likewise. A percentage is null where the mean size is within the margin. Agreement between methods doesn't show that they're right.", "quantities": [{"quantity": "the reaction's energy, in eV", "methods_and_checks": ["Plane-wave PAW DFT. rev-vdW-DF2 made the structures and vibrations, from starts that learned potentials proposed, and r²SCAN+rVV10, optB88-vdW and RPBE are single points on those structures. optB88-vdW is close kin to rev-vdW-DF2, so their agreement shows little, and RPBE has no dispersion, so it binds large fragments too weakly. A star marks what is adsorbed. Each fragment is alone in its cell on a clean face, where a film that grows is crowded and rough. Energies are electronic, with no zero-point energy unless they say so. Against 9 binding energies of H, O and small molecules on Ru, Rh and Ir, derived from measurements, the mean absolute error was 0.33 eV (29% of the mean size) in rev-vdW-DF2, 0.49 (43%) in r²SCAN+rVV10, 0.33 (29%) in optB88-vdW and 0.29 (25%) in RPBE. In rev-vdW-DF2, all of them were too strong. RPBE's error is mostly that of NH₃ and two alkanes, which it binds too weakly or not at all. In rev-vdW-DF2, 7 differences between them of over 0.2 eV (0.61 on average) were 25% off, and 100% had the right sign. So rev-vdW-DF2 missed our pass mark (0.2 eV and 25%, with differences under 50% off and 85% right in sign). Trends between faces are barely tested. No measured case had a halogen, a precursor or a large ligand, or was on Mo or a compound. In all 26 whole reactions that were checked against tabulated enthalpies (of metal halides, carbonyls and RuO₄), all four methods put the way from the gaseous precursor to the film too far uphill, by a mean 1.6 to 1.9 eV a molecule (47% to 57% of the mean size). Their spread doesn't show this error, and how it's shared among the steps is unknown."], "members": [{"member": "Cu(111)", "rev-vdW-DF2": -0.52, "r²SCAN+rVV10": -0.55, "optB88-vdW": -0.46, "RPBE": -0.54}, {"member": "η₂-CuAl(001)", "rev-vdW-DF2": -0.8, "r²SCAN+rVV10": -1.06, "optB88-vdW": -0.68, "RPBE": -0.66}, {"member": "θ-CuAl₂(001)", "note": "Cu* moves distant atoms of the slab by up to 0.63 Å, so its energy may include a change of the face itself.", "rev-vdW-DF2": -0.41, "r²SCAN+rVV10": -0.35, "optB88-vdW": -0.31, "RPBE": -0.43}, {"member": "θ-CuAl₂(101)", "rev-vdW-DF2": -0.47, "r²SCAN+rVV10": -0.72, "optB88-vdW": -0.39, "RPBE": -0.29}], "agreement": {"margin": 0.05, "all methods but RPBE": {"on_each_member's_sign": {"agree": 4, "disagree": 0}, "on_each_pair's_order": {"agree": 5, "disagree": 1}}, "all methods": {"on_each_member's_sign": {"agree": 4, "disagree": 0}, "on_each_pair's_order": {"agree": 4, "disagree": 2}}, "r²SCAN+rVV10 against rev-vdW-DF2": {"on_each_member's_sign": {"agree": 4, "disagree": 0}, "on_each_pair's_order": {"agree": 5, "disagree": 0, "too_close_to_tell": 1}, "mean_difference": -0.12, "mean_absolute_difference_as_percent_of_the_mean_size": 27.3, "mean_absolute_difference_in_changes_between_members_as_percent_of_their_mean_size": 96.7}, "optB88-vdW against rev-vdW-DF2": {"on_each_member's_sign": {"agree": 4, "disagree": 0}, "on_each_pair's_order": {"agree": 5, "disagree": 0, "too_close_to_tell": 1}, "mean_difference": 0.09, "mean_absolute_difference_as_percent_of_the_mean_size": 16.4, "mean_absolute_difference_in_changes_between_members_as_percent_of_their_mean_size": 16.4}, "RPBE against rev-vdW-DF2": {"on_each_member's_sign": {"agree": 4, "disagree": 0}, "on_each_pair's_order": {"agree": 4, "disagree": 1, "too_close_to_tell": 1}, "mean_difference": 0.07, "mean_absolute_difference_as_percent_of_the_mean_size": 16.4, "mean_absolute_difference_in_changes_between_members_as_percent_of_their_mean_size": 62.3}}}, {"quantity": "the barrier, as the rise from the reactants to the highest of them, the top and the products, in eV", "methods_and_checks": ["Plane-wave PAW DFT. rev-vdW-DF2 made the structures and vibrations, from starts that learned potentials proposed, and r²SCAN+rVV10, optB88-vdW and RPBE are single points on those structures. optB88-vdW is close kin to rev-vdW-DF2, so their agreement shows little, and RPBE has no dispersion, so it binds large fragments too weakly. A star marks what is adsorbed. Each fragment is alone in its cell on a clean face, where a film that grows is crowded and rough. Energies are electronic, with no zero-point energy unless they say so. Against 15 barriers of small molecules on Ru, Rh, Ir and NiAl, derived from measurements (three are those of functionals that match molecular beams, one of them RPBE), the mean absolute error was 0.41 eV (46% of the mean size) in rev-vdW-DF2, 0.50 (55%) in r²SCAN+rVV10, 0.35 (39%) in optB88-vdW and 0.16 (18%) in RPBE. On average rev-vdW-DF2 put the 7 from the gas 0.56 eV (77%) too low, the 5 splittings on the surface 0.29 eV (31%) too low and the 3 recombinations 0.28 eV (22%) too high. In rev-vdW-DF2, 29 differences between them of over 0.2 eV (0.87 on average) were 58% off, and 86% had the right sign. So rev-vdW-DF2 missed our pass mark (0.2 eV and 25%, with differences under 50% off and 85% right in sign). RPBE met it. Trends between faces are barely tested. No measured case had a halogen, a precursor or a large ligand, or was on Mo or a silicide. In all 26 whole reactions that were checked against tabulated enthalpies (of metal halides, carbonyls and RuO₄), all four methods put the way from the gaseous precursor to the film too far uphill, by a mean 1.6 to 1.9 eV a molecule (47% to 57% of the mean size). Their spread doesn't show this error, and how it's shared among the steps is unknown."], "members": [{"member": "Cu(111)", "note": "The minimum just after the top lies 0.21 eV below the products apart, so the way back from there is that much higher.", "rev-vdW-DF2": 0.01, "r²SCAN+rVV10": 0.08, "optB88-vdW": 0.02, "RPBE": 0.0}, {"member": "η₂-CuAl(001)", "rev-vdW-DF2": 0.63, "r²SCAN+rVV10": 0.59, "optB88-vdW": 0.69, "RPBE": 0.58}, {"member": "θ-CuAl₂(001)", "note": "Cu* moves distant atoms of the slab by up to 0.63 Å, so its energy may include a change of the face itself. ", "r²SCAN+rVV10": 0.38, "optB88-vdW": 0.37, "RPBE": 0.29}, {"member": "θ-CuAl₂(101)", "note": "The minimum just before the top, with the reactants side by side, lies 0.11 eV below them apart, so the barrier from there is that much higher.", "rev-vdW-DF2": 0.41, "r²SCAN+rVV10": 0.4, "optB88-vdW": 0.42, "RPBE": 0.35}]}]}